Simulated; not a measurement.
{"formula": "RbCuCdF6", "space_group": "Imma", "property": "effective masses", "method": {"name": "r²SCAN without spin–orbit coupling or phonons, as the bare bands' conductivity masses, averaged over each edge's carriers at 300 K", "program": "The DFT code and BoltzTraP2 26.3.1"}, "notes": ["A carrier's mass is the harmonic mean over directions.", "The distance to the next band is the least at one k-point, among the states within 0.1 eV of the edge.", "The moments are held in their order, which a real crystal may have lost at 300 K. Another order, even of nearly the same energy, can halve or double a heavy mass.", "Coordinates of k are in the reciprocal axes of the conventional cell.", "The remaining notes are on the crystal's structure and ground state.", "r²SCAN can choose the wrong magnetic order, or give one to a crystal that really has none."], "caution": "Some of these results are doubtful; see the notes after them.", "structure": {"cell": {"a": 7.471, "b": 7.302, "c": 9.976}, "sites": [["Rb", "4e", 0, 0.25, 0.6514], ["Cu", "4a", 0, 0, 0], ["Cd", "4c", 0.25, 0.25, 0.25], ["F", "4e", 0, 0.25, 0.0389], ["F", "4e", 0, 0.25, 0.3581], ["F", "16j", 0.177, 0.0181, 0.8674]], "relaxed_in": "r²SCAN", "starting_structure": "a calculated one from the Alexandria database"}, "values": {"electron_mass_mₑ": 3.7, "electron_masses_by_direction_mₑ": {"along b": 1.4, "along c": 22, "along a": 30}, "electron_density_of_states_mass_mₑ": 8.0, "effective_density_of_conduction_states_at_300_K_per_cm3": 5.7e+20, "conduction_bottom_at": "zone-boundary point k = (0, 0.5, 0.5)", "distance_to_the_next_conduction_band_of_its_spin_eV": 0.44, "hole_mass_mₑ": 5.2, "hole_masses_by_direction_mₑ": {"along a": 3.8, "along c": 4.7, "along b": 9.7}, "hole_density_of_states_mass_mₑ": 7.4, "effective_density_of_valence_states_at_300_K_per_cm3": 5.1e+20, "valence_top_at": "zone-boundary point k = (0, 0.5, 0.5)", "distance_to_the_next_valence_band_of_its_spin_eV": 0.24}, "ground_state": {"method": "r²SCAN", "program": "dft", "energy_above_hull_meV_per_atom": 6, "magnetic_order": "antiferromagnetic"}, "notes_on_the_results": {"notes": ["The valence band comes within 0.02 eV of its top at the zone-boundary point k = (0, 0.5, 0.5) too.", "The gap of these bands, 1.49 eV, is well under HSE06's, 3.43, but HSE06 can overstate the gaps of such compounds, so either may be the nearer.", "The remaining notes are on the crystal's structure and ground state.", "Without a U, the gap in r²SCAN of a compound with moments on an open d shell can be several times too narrow."], "on_the_method": {"known_error": "We have no test on magnets or on bands as narrow as its electrons' and holes', whose masses depend strongly on the functional, and whose real carriers often hop as small polarons."}}, "run_times": {"this_property": ["r²SCAN single point with band energies, 6 runs (18 atoms, 5×5×5 k-mesh, spin-polarised): from 15 s (bands at 1 k-point) to 63 s (bands at 288 k-points) on 16 vCPUs (Intel Xeon), summing to 4.1 min.", "BoltzTraP2, band interpolation and Boltzmann transport (18 atoms, 6 bands, 580 irreducible k-points): 6 s on 4 vCPUs (Intel Xeon).", "Together these used 67 vCPU-minutes."]}}